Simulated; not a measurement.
{"formula": "RbMnInI4", "space_group": "P2_1/m", "property": "altermagnetism and spin splitting", "method": {"name": "r²SCAN+U+rVV10 (U = 1.7 eV on Mn)", "program": "dft", "known_error": "Its classing of a given order agreed with a second analysis for all 137 antiferromagnets in our tests, so it is as sure as the calculated order and structure."}, "notes": ["These values belong to the calculated collinear order, which may well not be the real one, and another order would have others.", "The values leave out spin–orbit coupling.", "The remaining notes are on the crystal's structure and ground state.", "In our tests on five chlorides and bromides, the gap in r²SCAN with a U was up to 1.5 eV too narrow.", "r²SCAN+U+rVV10 can choose the wrong magnetic order, or give one to a crystal that really has none."], "structure": {"cell": {"a": 7.808, "b": 8.002, "c": 9.773, "beta": 108.66}, "sites": [["Rb", "2e", 0.2092, 0.25, 0.0446], ["Mn", "2e", 0.7767, 0.25, 0.2113], ["In", "2e", 0.2548, 0.25, 0.565], ["I", "2e", 0.5697, 0.25, 0.3842], ["I", "2e", 0.6112, 0.25, 0.9219], ["I", "4f", 0.0183, 0.5062, 0.2827]], "relaxed_in": "r²SCAN+U+rVV10 (U = 1.7 eV on Mn)", "starting_structure": "a calculated one from the Alexandria database"}, "values": {"is_altermagnet": false, "largest_spin_moment_within_a_sphere_μB": 4.48}, "ground_state": {"method": "r²SCAN+U+rVV10", "program": "dft", "energy_above_hull_meV_per_atom": 34, "magnetic_order": "antiferromagnetic"}, "notes_on_the_results": {"notes": ["In the calculated order, spins are opposed in all of the Mn–Mn pairs at 6.35 Å and in all at 6.89 Å. The real crystal's pattern can be another.", "It isn't an altermagnet, since an inversion takes one spin's atoms to the other's, which makes the two spins' bands the same at every k-point. None of the orders that were searched is one."]}}